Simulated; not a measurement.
{"formula": "YAcO2Se", "space_group": "P4mm", "property": "band gap", "method": {"name": "HSE06, without phonons or spin–orbit coupling, but for the values that name the coupling", "program": "dft", "known_error": "In our tests on crystals other than halides to which it gave 4 to 6 eV, HSE06 missed 14 measured band gaps by 0.4 eV on average, nearly always too narrow, and 28 edges of absorption by as much, either way."}, "notes": ["The change that spin–orbit coupling makes to the gap is from HSE06 made self-consistent with it."], "structure": {"cell": {"a": 4.192, "c": 6.45}, "sites": [["Y", "1a", 0, 0, 0], ["Ac", "1b", 0.5, 0.5, 0.3406], ["O", "2c", 0.5, 0, 0.1194], ["Se", "1a", 0, 0, 0.5661]], "relaxed_in": "r²SCAN", "starting_structure": "a calculated one from the Alexandria database"}, "values": {"band_gap_eV": 4.03, "gap_type": "indirect", "valence_top_at": "Z", "conduction_bottom_at": "R", "least_direct_gap_eV": 4.16, "least_direct_gap_at": "Γ", "band_gap_with_spin_orbit_eV": 3.82, "least_direct_gap_with_spin_orbit_eV": 3.93}, "ground_state": {"method": "r²SCAN", "program": "dft", "energy_above_hull_meV_per_atom": 18, "band_gap_eV": 3.44, "band_gap_with_spin_orbit_eV": 3.25, "magnetic_order": "none"}, "run_times": {"this_property": ["HSE06 single point with band energies (5 atoms, 75 k-points, bands at 3 k-points): 11 s on 16 vCPUs (AMD EPYC).", "HSE06 single point (5 atoms, 32 k-points): 7 s on 16 vCPUs (AMD EPYC).", "HSE06+SOC single point (5 atoms, 32 k-points): 76 s on 16 vCPUs (AMD EPYC).", "Together these used 25 vCPU-minutes."]}}